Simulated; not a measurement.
{"formula": "SrTiO3", "space_group": "I4/mcm", "property": "Seebeck coefficient against doping and temperature", "of": {"carriers": "holes"}, "method": {"name": "Boltzmann equation at a constant relaxation time, on HSE06's bands with spin–orbit coupling, as our own script fitted them to its levels and r²SCAN's", "program": "The DFT code and BoltzTraP2 26.3.1"}, "notes": ["BoltzTraP2 interpolated the bands from 220 k-points that symmetry leaves distinct, and misses further points near the edges by about 1 meV.", "Each mass is that of one parabolic band with as many holes and the same conductivity or Seebeck coefficient.", "The values without an axis are for grains of all orientations side by side.", "While one sign of carrier conducts, the coefficient depends on how the relaxation time changes with energy, and not on its length. The second set of values has scattering in proportion to the density of states, which in doped crystals missed measurements by more, nearly always falling short, and sometimes had the wrong sign.", "Doping only moves the Fermi level in the static crystal's bands, which is crude at 10²¹ per cm³. Phonon drag and polarons are left out, and whether the crystal can be so doped or so heated isn't calculated.", "The remaining notes are on the crystal's structure and ground state.", "The gap in r²SCAN is typically 20 to 30% too narrow, by our tests."], "caution": "Some of these results are doubtful; see the notes after them.", "structure": {"cell": {"a": 5.518, "c": 7.827}, "sites": [["Sr", "4b", 0, 0.5, 0.25], ["Ti", "4c", 0, 0, 0], ["O", "4a", 0, 0, 0.25], ["O", "8h", 0.2333, 0.7333, 0]], "relaxed_in": "r²SCAN", "starting_structure": "a calculated one from the Materials Project"}, "values": {"net_doping_per_cm3": [1e+18, 1e+19, 1e+20, 1e+21], "seebeck_coefficient_microvolt_per_K": {"300 K": [708, 510, 316, 146], "600 K": [802, 604, 406, 214], "900 K": [844, 645, 447, 251]}, "seebeck_coefficient_with_scattering_by_density_of_states_microvolt_per_K": {"300 K": [626, 429, 240, 103], "600 K": [754, 556, 361, 186], "900 K": [814, 616, 419, 229]}, "seebeck_coefficient_by_axis_microvolt_per_K": {"a": {"300 K": [727, 529, 334, 161], "600 K": [816, 618, 420, 225], "900 K": [853, 655, 457, 259]}, "c": {"300 K": [690, 492, 298, 128], "600 K": [783, 585, 387, 198], "900 K": [829, 631, 433, 238]}}, "conductivity_over_relaxation_time_1e18_per_ohm_m_s": {"300 K": [0.016, 0.16, 1.6, 15], "600 K": [0.015, 0.15, 1.5, 15], "900 K": [0.015, 0.15, 1.5, 15]}, "conductivity_over_relaxation_time_by_axis_1e18_per_ohm_m_s": {"a": {"300 K": [0.012, 0.12, 1.2, 13], "600 K": [0.013, 0.13, 1.3, 13], "900 K": [0.013, 0.13, 1.3, 14]}, "c": {"300 K": [0.025, 0.25, 2.4, 21], "600 K": [0.02, 0.2, 2.0, 18], "900 K": [0.018, 0.18, 1.8, 17]}}, "fermi_level_below_the_valence_band_top_eV": {"300 K": [-0.14, -0.08, -0.02, 0.06], "600 K": [-0.34, -0.23, -0.1, 0.03], "900 K": [-0.57, -0.39, -0.21, -0.02]}, "conductivity_mass_in_electron_masses": {"300 K": [1.7, 1.7, 1.7, 1.8], "600 K": [1.8, 1.8, 1.8, 1.9], "900 K": [1.9, 1.9, 1.9, 1.9]}, "seebeck_mass_in_electron_masses": {"300 K": [5.3, 5.3, 5.4, 5.9], "600 K": [5.4, 5.4, 5.5, 5.4], "900 K": [5.0, 5.0, 5.0, 4.9]}, "highest_power_factor_over_relaxation_time_1e10_W_per_m_K2_s": {"300 K": 33, "600 K": 69, "900 K": 92}, "doping_at_that_power_factor_per_cm3": {"300 K": 1e+21, "600 K": 1e+21, "900 K": 1e+21}, "seebeck_coefficient_at_that_power_factor_microvolt_per_K": {"300 K": 146, "600 K": 214, "900 K": 251}, "gap_of_these_bands_eV": 3.37}, "ground_state": {"method": "r²SCAN", "program": "dft", "energy_above_hull_meV_per_atom": 0, "magnetic_order": "none"}, "notes_on_the_results": {"notes": ["The bands are r²SCAN's, corrected by a fit to HSE06's own levels at 42 k-points. Near the edges the fit misses a point that is left out of it by about 1 meV, on average.", "The bands have a gap of 3.37 eV, against a gap of 2.29 eV in r²SCAN with spin–orbit coupling.", "Within 0.3 eV of their top, the valence bands have maxima at Γ (one valley, shared by 2 bands) and at Γ (one valley, 0.08 eV lower).", "The highest power factor is sought among the dopings of 10¹⁷ to 10²¹ per cm³ that give the coefficient the carriers' own sign, and leave the Fermi level within 0.5 eV of the gap. At 300, 600 and 900 K it is still rising at one of those limits."], "on_the_method": {"known_error": "In our only tests with gaps over 1 eV in r²SCAN, on three oxides and TiCoSb, whose gaps reach 2.2 eV, it fell short of all 14 measured coefficients, typically by a third."}}, "run_times": {"this_property": ["r²SCAN+SOC single point with band energies, 3 runs (10 atoms, 75 k-points): from 9 s (bands at 40 k-points) to 17 s (bands at 115 k-points) on 16 vCPUs (AMD EPYC), summing to 40 s.", "r²SCAN+SOC single point with band energies (10 atoms, 75 k-points, bands at 12 k-points): 13 s on 4 vCPUs (AMD EPYC).", "Gaussian-process model of a hybrid's correction to the bands, 3 runs: 1 to 2 s each on 4 vCPUs (Intel Xeon), summing to 4 s.", "HSE06+SOC single point with band energies, 2 runs (10 atoms, 75 k-points, light settings): 62 s (bands at 18 k-points) and 1.8 min (bands at 12 k-points) on 16 vCPUs.", "BoltzTraP2, band interpolation and Boltzmann transport (10 atoms, 10 bands, 220 irreducible k-points): 8 s on 4 vCPUs (Intel Xeon).", "BoltzTraP2, band interpolation and search for valleys (10 atoms, 10 bands, 220 irreducible k-points): 5 s on 4 vCPUs (Intel Xeon).", "Together these used 57 vCPU-minutes."]}}